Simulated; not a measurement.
{"formula": "C15H10Br4N2", "space_group": "P-1", "property": "effective masses", "method": {"name": "r²SCAN+rVV10 without spin–orbit coupling or phonons, as the bare bands' conductivity masses, averaged over each edge's carriers at 300 K", "program": "The DFT code and BoltzTraP2 26.3.1"}, "notes": ["A carrier's mass is the harmonic mean over directions.", "The distance to the next band is the least at one k-point, among the states within 0.1 eV of the edge.", "A density-of-states mass gives the effective density of states at 300 K, and can lie under the conductivity mass where a band isn't parabolic.", "Values are capped at 50 mₑ. A heavier mass is only rough, and the interpolation's noise can make it far too light.", "Coordinates of k are in the reciprocal axes of the conventional cell.", "The remaining notes are on the crystal's structure and ground state.", "In a crystal of molecules, the gap in r²SCAN+rVV10 was typically 35 to 45% narrower than by G₀W₀ in our tests."], "structure": {"cell": {"a": 8.195, "b": 8.548, "c": 12.178, "alpha": 78.08, "beta": 82.19, "gamma": 71.23}, "sites": [["C", "2i", 0.0328, 0.2694, 0.4756], ["C", "2i", 0.04, 0.326, 0.6605], ["C", "2i", 0.0518, 0.6889, 0.4223], ["C", "2i", 0.0637, 0.7512, 0.6138], ["C", "2i", 0.2103, 0.2444, 0.4591], ["C", "2i", 0.2201, 0.2951, 0.6488], ["C", "2i", 0.2277, 0.9694, 0.2025], ["C", "2i", 0.2541, 0.22, 0.0605], ["C", "2i", 0.2568, 0.0527, 0.084], ["C", "2i", 0.273, 0.2989, 0.9505], ["C", "2i", 0.2841, 0.9665, 0.9945], ["C", "2i", 0.3001, 0.2545, 0.5445], ["C", "2i", 0.3009, 0.2165, 0.8577], ["C", "2i", 0.3077, 0.0465, 0.8851], ["C", "2i", 0.316, 0.3013, 0.7406], ["H", "2i", -0.0043, 0.2798, 0.3022], ["H", "2i", 0.0893, -0.0076, 0.226], ["H", "2i", 0.0656, 0.8812, 0.603], ["H", "2i", 0.1976, 0.6718, 0.6102], ["H", "2i", 0.1908, 0.663, 0.4081], ["H", "2i", 0.234, 0.2898, 0.1285], ["H", "2i", 0.2861, 0.834, 0.2126], ["H", "2i", 0.28, 0.214, 0.3802], ["H", "2i", 0.2904, 0.8353, 0.0105], ["H", "2i", 0.2808, 1.017, 0.2615], ["N", "2i", 0.4212, 0.3923, 0.7154], ["N", "2i", 0.4877, 0.5282, 0.3076], ["Br", "2i", 0.0871, 0.6041, 0.2063], ["Br", "2i", 0.2499, 0.5317, 0.9272], ["Br", "2i", 0.3564, 0.9129, 0.7706], ["Br", "2i", 0.4561, 0.8017, 0.4819]], "relaxed_in": "r²SCAN+rVV10", "starting_structure": "a measured one from the Crystallography Open Database"}, "values": {"electron_mass_mₑ": 25, "electron_masses_by_direction_mₑ": {"at 8° from a": 15, "at 25° from [01−1]": 26, "at 8° from [1−1−1]": "over 50"}, "electron_density_of_states_mass_mₑ": 11, "effective_density_of_conduction_states_at_300_K_per_cm3": 8.9e+20, "conduction_bottom_at": "zone-boundary point k = (0.5, 0.5, 0)", "distance_to_the_next_conduction_band_eV": 0.0, "hole_mass_mₑ": 3.7, "hole_masses_by_direction_mₑ": {"at 3° from [1−11]": 1.6, "at 24° from [11−1]": 5.5, "at 27° from [1−1−1]": "over 50"}, "hole_density_of_states_mass_mₑ": 5.0, "effective_density_of_valence_states_at_300_K_per_cm3": 2.8e+20, "valence_top_at": "Γ", "distance_to_the_next_valence_band_eV": 0.04}, "ground_state": {"method": "r²SCAN+rVV10", "program": "dft", "energy_above_hull_meV_per_atom": 356, "magnetic_order": "none"}, "notes_on_the_results": {"notes": ["Electrons, whose edge lies at the zone-boundary point k = (0.5, 0.5, 0): 15.0 mₑ at 8° from a, 25.9 at 25° from [01−1] and 59 at 8° from [1−1−1], with a harmonic mean of 24.6. Their density-of-states mass, with all bands and valleys, is 10.8 mₑ. At the edge's own wavevector, the next band lies 0.06 eV higher. Among the states within 0.1 eV of the edge, that vertical distance falls to zero.", "Holes, whose edge lies at Γ: 1.58 mₑ at 3° from [1−11], 5.53 at 24° from [11−1] and 170 at 27° from [1−1−1], with a harmonic mean of 3.67. Their density-of-states mass, with all bands and valleys, is 5.01 mₑ. At the edge's own wavevector, the next band lies 0.23 eV lower. Among the states within 0.1 eV of the edge, that vertical distance falls to about 0.04 eV."], "on_the_method": {"known_error": "We have no test on crystals of molecules or on bands as narrow as its electrons' and holes', whose masses depend strongly on the functional, and whose real carriers often hop as small polarons."}}, "run_times": {"this_property": ["r²SCAN+rVV10 single point with band energies, 6 runs (62 atoms, 12 k-points): from 12 s (bands at 1 k-point) to 2.3 min (bands at 320 k-points) on 16 vCPUs (Intel Xeon), summing to 8.5 min.", "BoltzTraP2, band interpolation and Boltzmann transport (62 atoms, 4 bands, 555 irreducible k-points): 5 s on 4 vCPUs (AMD EPYC).", "Together these used 2.3 vCPU-hours."]}}